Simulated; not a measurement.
{"formula": "Zn2GaO2N", "space_group": "Cmc2_1", "property": "point defect", "of": {"defect": "Ga on Zn's site"}, "method": {"name": "r²SCAN supercell at one k-point, searched from several starting structures in PBEsol, relaxed in VASP, given its energies by single points in our DFT code, corrected for its size, and set against HSE06's band edges", "program": "VASP 6.6.1 for the supercells' structures, with our DFT code for their energies, our DFT code for the band edges and the permittivity, and pydefect 0.10.1 for the correction", "known_error": "This sort of defect wasn't checked systematically, but donors' levels deeper than 0.1 eV were 0.4 eV from measured ones on average, and anion vacancies' 0.6 eV; formation energies were 0.5 eV off for Schottky and Frenkel pairs, nearly all in halides, and a like calculation of neutral oxygen vacancies was 0.8 eV off. All those tests but the oxygen vacancies' had VASP's energies for the supercells, and not our DFT code's. The cells weren't relaxed again in our DFT code, which would usually change the energies only slightly."}, "notes": ["Charges from +1 to −1 were calculated, in a supercell of 72 atoms whose images lie 9.6 Å apart. There, at one mean-value k-point, away from Γ, VASP relaxed ten defect structures with PBEsol, and then, with r²SCAN, the best at each charge that the defect held. A relaxation stops, often at its first step in the second functional, once it is predicted to gain under 4 meV more in the first or 8 meV in the second, and that gain is counted. One that runs out of steps may have up to 50 meV left. The size correction (after Kumagai and Oba) uses a static permittivity of 9.2 to 10.6 by axis.", "The remaining notes are on the crystal's structure and ground state.", "The gap of an oxide of Zn, Cd, In or tetravalent Sn in r²SCAN is often half the real one."], "caution": "Some of these results are doubtful; see the notes after them.", "values": {"host_band_gap_eV": 2.64, "stable_charges": [1, 0], "further_charges_may_be_stable": true, "transition_levels": [{"charges": "+1/0", "above_valence_band_eV": 2.61, "below_conduction_band_eV": 0.03, "kind": "shallow donor"}], "formation_energy_with_fermi_level_at_valence_band_top_eV": {"+1": -2.2, "0": 0.41}, "formation_energy_with_fermi_level_in_mid_gap_eV": -0.88, "growth_for_these_energies": {"chemical_potentials_from_elements_at_0_K_eV": {"Ga": -0.5, "Zn": 0.0}, "in_equilibrium_with": ["the phases into which the crystal would decompose, in its place", "elemental Zn", "solid ZnO from the Materials Project", "solid ZnGaON from our own calculations", "solid ZnGa₂O₄ from the Materials Project"]}}, "structure": {"cell": {"a": 9.607, "b": 5.59, "c": 5.229}, "sites": [["Zn", "8b", 0.1613, 0.1707, 0], ["Ga", "4a", 0, 0.3443, 0.4941], ["O", "8b", 0.1602, 0.1729, 0.6118], ["N", "4a", 0, 0.3433, 0.1331]], "relaxed_in": "r²SCAN", "starting_structure": "a calculated one from the Alexandria database"}, "ground_state": {"method": "r²SCAN", "program": "our DFT code", "energy_above_hull_meV_per_atom": 18, "magnetic_order": "none"}, "notes_on_the_results": {"notes": ["Aligned by the mean electrostatic potential, HSE06's valence-band top lies 0.74 eV below r²SCAN's, and its conduction-band bottom 0.33 eV above r²SCAN's, whose gap is 1.57 eV with the supercell's settings. Unless it is said below, a deep level stays put while those edges move, so its depth changes by that edge's shift.", "The formation energies and levels are from single points in our DFT code with r²SCAN, at the same k-point, on the structures that VASP relaxed: the perfect cell's and the defect's at a charge of +1. The elements' energies are our DFT code's too, as the chemical potentials are. The structures, the spins, the orbitals that decide which states count and the band masses are VASP's. So are r²SCAN's own gap and band edges above.", "The level (+1/0) is shallow: no deeper state of its electron was found by a search that began in PBEsol, and a hydrogen-like model with a calculated band mass of 0.2 free-electron masses binds it by roughly 0.028 eV.", "At a charge of +1, it has 1 N at 1.88 Å and 3 O at 1.91 Å, where Zn had 1 N at 1.95 Å and 3 O at 2.02 Å.", "By these energies the crystal can't form from N₂ and O₂ at 1000 K and 1 bar (−1.03 eV for N and −1.10 eV for O), so, of the growths that its competing phases allow, the one that needs the least of those gases is taken, whether or not it is the best. These energies put the crystal 18 meV per atom above its competing phases of other formulas, which is within the functional's error, so it is taken as level with them, which narrows the chemical potentials' range or fixes them.", "At a charge of −1 the extra electrons spread widely from each of the search's usual starting structures that settled in PBEsol, whose conduction band lies too low. So four distorted starting structures were relaxed again at a k-point where that band lies 1.26 eV higher. None gave a settled structure with those electrons localised in the gap. A DX centre isn't ruled out.", "With the Fermi level less than 2.20 eV above the valence-band top its energy is below zero, so it would form until it had pushed the Fermi level back.", "Only the nearest neighbours are listed, so longer bonds may be left out. HSE06 often makes so wide a gap too narrow, by a few tenths of an eV or, in the widest, by over 2 eV, so levels may lie further from one edge or both than is given, and one just inside the true gap may be missed. The edges' error also passes into the formation energies of charged states, and of those with a shallow or localised carrier."]}, "run_times": {"this_property": ["Our DFT code, r²SCAN single point, 3 runs: from 18 s (12 atoms, 72 k-points) to 21 s (72 atoms, 1 k-point) on 4 vCPUs, summing to 59 s.", "Our DFT code, HSE06 single point (12 atoms, 64 k-points): 21 s on 16 vCPUs (AMD EPYC).", "Our DFT code, r²SCAN single point with band energies (12 atoms, 126 k-points, bands at 4 k-points): 10 s on 4 vCPUs (Intel Xeon Platinum 8375C).", "Our DFT code, r²SCAN DFPT Γ-point phonons, permittivity and Born charges with their ground state (12 atoms, 5×5×5 k-mesh, further k-points of its own for the field's response): 4.1 min on 4 vCPUs (Intel Xeon Platinum 8488C).", "pydefect, finite-size charge corrections, 9 runs: 2 to 3 s each on 4 vCPUs (AMD EPYC), summing to 24 s.", "Its runs, timed or not, include those on the perfect crystal, and any on an element, but not those behind its hull of competing phases."]}}